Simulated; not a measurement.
{"formula": "CuAl2", "space_group": "I4/mcm", "property": "a calculation that gave no result", "of": {"calculation": "a search for hops corrected by DFT", "settings": {"ion": "Al", "by": "interstitial", "directions": 3}}, "method": {"name": "a search for hops corrected by DFT, for the crystal as relaxed in r²SCAN", "program": "UPET 0.3.1, and the DFT code"}, "notes": ["The remaining notes are on the crystal's structure and ground state.", "A real form can lie above another if it is made at high pressure or temperature. DFT can also misrank two forms, as r²SCAN puts rutile above anatase, and hcp Co above bcc."], "structure": {"cell": {"a": 5.997, "c": 4.805}, "sites": [["Cu", "4a", 0, 0, 0.25], ["Al", "8h", 0.1593, 0.6593, 0]], "relaxed_in": "r²SCAN", "starting_structure": "a measured one from the Crystallography Open Database"}, "ground_state": {"method": "r²SCAN", "program": "dft", "energy_above_hull_meV_per_atom": 52, "magnetic_order": "none"}, "notes_on_the_results": {"notes": ["No barrier is given for interstitial Al in all three directions, since one candidate hop was only screened, and not followed to its saddle, and the learned potential errs too much for this defect to be sure that this hop isn't the lowest. The search ran in the learned potential PET-MAD, in a supercell of 48 atoms that repeats every 9.6 Å, with the crystal's lattice held. The interstitial is neutral, since the crystal is a metal. As the potential relaxes it in this supercell, without DFT, the interstitial can rest in several forms. Form A is spread out, with 3 Al atoms off their sites in place of 2, whose sites span 2.70 Å. Form B, which is as low, is a pair of Al atoms 2.43 Å apart that share one Al site. Form C, which is 0.55 eV higher, is at (0.00, 0.50, 0.25), with 4 Al at 2.45 Å and 4 Cu at 2.90 to 2.97 Å. In r²SCAN, form B is the lowest, and form A is as low and form C is 0.59 eV higher. Energies are counted from the interstitial's lowest form, and the potential's values, in the same supercell, are in brackets. Those, and the lengths of the hops, come from structures that the potential relaxed and DFT didn't. The interstitial's hops calculated in r²SCAN are one from form A to form B, in which 4 atoms move together, by 1.68, 1.08, 0.82 and 0.81 Å, with its saddle at 0.20 eV (0.16); one from form B to form B, in which 3 atoms move together, by 1.68, 1.08 and 0.82 Å, at 0.21 eV (0.15); one from form B to form C, in which 2 atoms move together, by 1.57 and 0.82 Å, at 0.60 eV (0.55). The potential's own energies, on structures that it relaxed and DFT didn't, give 0.55 eV in this supercell. Taken as they stand, DFT's give a path in all three directions at 0.60 eV. That figure fails a check, so it may be far off, and doesn't count as a value. The potential's own figures are also in doubt, since the search failed to reach the saddle of a hop that may decide the barrier. Within one search, any second potential only recalculates the energies, with no atom moved, and its figures aren't given here.", "The remaining notes are on the crystal's structure and ground state.", "The crystal lies 52 meV per atom above another structure of this formula, one from the Materials Project in space group Fm-3m."]}, "run_times": {"this_calculation": ["The learned potential PET-MAD, relaxations and nudged elastic bands for an interstitial's hops (49 atoms, at least 7 paths, minima and saddles relaxed again with 289 atoms): 5.0 min on 16 vCPUs (AMD EPYC).", "The learned potential PET-MAD, finite-difference Hessian to precondition DFT's steps, 6 runs (49 atoms): 34 to 42 s each on 4 vCPUs (AMD EPYC), summing to 3.7 min.", "r²SCAN single point, 12 runs (49 atoms, 96 k-points): 38 s to 3.3 min each on 16 vCPUs, summing to 20 min.", "Together these used 7.0 vCPU-hours."]}}